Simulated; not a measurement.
{"formula": "In2Se3", "space_group": "R-3c", "property": "optical response and colour of a metal", "method": {"name": "r²SCAN+rVV10", "program": "dft", "known_error": "In our tests on 21 metals, its reflectance near 633 nm missed the measured one by 4 percentage points in the median, but by 19 to 28 in copper, TiN and AuAl₂, and in an earlier test by 38 in VN."}, "notes": ["The spectrum is that of independent particles, without local fields or spin–orbit coupling. The free electrons' damping isn't calculated, but taken as 0.1 eV. The transitions between bands are smeared by 0.1 eV, and their lifetimes, which would smooth peaks and dips, are left out.", "A reflectance is a flat surface's at normal incidence, and the colour is that of its mirror reflection in daylight. They and ε are means over polarisations. The film is free-standing and has that mean ε, and the sunlight is AM1.5G. The sphere is far smaller than the wavelength, and a value for a range is a mean over photon energy."], "caution": "Some of these results are doubtful; see the notes after them.", "values": {"unscreened_plasma_energy_of_free_electrons_eV": null, "polarisation_of_plasmon_and_onset": "none, as they are those of the mean ε", "lowest_plasmon_eV": null, "interband_onset_eV": 0.31, "reflectance_percent": {"450 nm": 40, "550 nm": 37, "633 nm": 32, "650 nm": 32}, "permittivity_at_633_nm": {"ε1": 13, "ε2": 2.3}, "interband_ε2": {"0.5 eV": 1.2, "0.75 eV": 1.4, "1 eV": 1.7, "1.25 eV": 2.0, "1.5 eV": 2.1, "2 eV": 2.4, "3 eV": 13, "5 eV": 12}, "colour_CIELAB": {"L*": 67, "a*": -3, "b*": -5, "C*": 6}, "sunlight_absorbed_by_an_opaque_piece_percent": 67, "daylight_through_a_10_nm_film_percent": 48, "width_of_hyperbolic_range_eV": 0.0, "absorption_of_a_small_sphere_in_water_um2_per_um3": {"400 to 700 nm": 5.3, "700 to 1350 nm": 1.2}, "mean_interband_ε2_from_800_to_2500_nm": 1.7}, "structure": {"cell": {"a": 6.906, "c": 18.523}, "sites": [["In", "12c", 0, 0, 0.1454], ["Se", "18e", 0.2989, 0, 0.25]], "relaxed_in": "r²SCAN+rVV10", "starting_structure": "a calculated one from the Open Quantum Materials Database"}, "ground_state": {"method": "r²SCAN+rVV10", "program": "dft", "energy_above_hull_meV_per_atom": 23, "magnetic_order": "none"}, "notes_on_the_results": {"notes": ["In this method it is a semimetal, whose few free carriers depend on how the Fermi level is smeared. Their plasma energy comes out about 0.3 eV, which is too rough to count as a value, and the plasmon gets none either.", "Up to 8 eV, the mean ε₂ of the transitions between bands has local peaks of 15 at 3.1 eV and 13 at 5.2 eV. It first reaches 1 at 0.31 eV.", "Between 0.5 and 5 eV, a small sphere of it in water absorbs with its most prominent peak at 4.16 eV, where its cross-section for each volume is 31 μm² per μm³ and ε is 3.4 + 6.8i for the polarisation that absorbs most. The sphere's plasmon needs ε₁ near −3.5 and a small ε₂.", "From 5.93 eV to 6.18 eV, ε₁ is negative for one polarisation and positive for another, and that is the widest of several such stretches. But to count as hyperbolic it has to be larger in size than ε₂ in both, and no such range is 0.05 eV wide. Within that stretch it comes nearest at 6.08 eV, where ε is −1.4 + 8.7i across c and 0.72 + 7.3i along c.", "The remaining notes are on the crystal's structure and ground state.", "The crystal lies 23 meV per atom above another structure of this formula, one built by analogy with a form of In₂S₃, in space group I4_1/amd.", "Another structure of this formula, a measured one (COD 2106380) in space group P6_1, lies 18 meV per atom below the crystal.", "The ground state's bands, in r²SCAN+rVV10, touch or overlap only slightly, and that functional can close a real gap."]}, "run_times": {"this_property": ["r²SCAN+rVV10 single point with independent-particle optics (10 atoms, 320 k-points, 146 bands, k·p interpolation between the k-points): 2.0 min on 4 vCPUs (AMD EPYC)."]}}